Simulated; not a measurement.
{"formula": "C16H20Mo6N6O22Zn", "space_group": "P-1", "property": "band gap under pressure", "method": {"name": "r²SCAN+rVV10, from cells of slightly less and more volume with the shape and atoms relaxed, at 0 K", "program": "dft", "known_error": "In our tests of r²SCAN on nine mostly stiff crystals without moments, the gap's dE/d ln V was on average 1.0 eV from the measured one and its dE/dP 7 meV per GPa, though a soft crystal's error per GPa can be many times that."}, "notes": ["Its molecules, chains or layers are only weakly bound to one another, so the modulus, and any slope per GPa, is rough.", "The remaining notes are on the crystal's structure and ground state.", "The gap in r²SCAN+rVV10 is typically 20 to 30% too narrow, by our tests."], "values": {"gap_slope_with_pressure_meV_per_GPa": -137, "gap_slope_with_log_volume_eV": 3.69, "least_direct_gap_slope_with_log_volume_eV": 3.72, "hydrostatic_bulk_modulus_GPa": 27.0}, "structure": {"cell": {"a": 7.606, "b": 9.981, "c": 10.202, "alpha": 106.76, "beta": 92.32, "gamma": 99.19}, "sites": [["Zn", "1a", 0, 0, 0], ["Mo", "2i", 0.0065, 0.9044, 0.6189], ["Mo", "2i", 0.3044, 0.1958, 0.6414], ["Mo", "2i", 0.4913, 0.0727, 0.3574], ["C", "2i", 0.1618, 0.7152, 0.8838], ["C", "2i", 0.1693, 0.6079, 0.3], ["C", "2i", 0.1862, 0.6398, 0.0665], ["C", "2i", 0.2155, 0.5393, 0.3918], ["C", "2i", 0.2212, 0.6096, 0.929], ["C", "2i", 0.2253, 0.5693, 0.1672], ["C", "2i", 0.3248, 0.4596, 0.1319], ["C", "2i", 0.3704, 0.3968, 0.2286], ["O", "2i", -0.0015, 0.7278, 0.5933], ["O", "2i", 0.0133, 0.0267, 0.2057], ["O", "2i", 0.0475, 0.1272, 0.5944], ["O", "2i", 0.2535, 0.96, 0.6197], ["O", "2i", 0.2586, 0.088, 0.4102], ["O", "2i", 0.2648, 0.1055, 0.0171], ["O", "2i", 0.3153, 0.2382, 0.8181], ["O", "2i", 0.3346, 0.3556, 0.6055], ["O", "2i", 0.4253, 0.7531, 0.6263], ["O", "2i", 0.4498, 0.993, 0.1836], ["O", "2i", 0.4814, 0.8736, 0.4046], ["N", "2i", 0.094, 0.8043, 0.9853], ["N", "2i", 0.1082, 0.7565, 0.0943], ["N", "2i", 0.316, 0.4381, 0.355], ["H", "2i", 0.0713, 0.8143, 0.185], ["H", "2i", 0.091, 0.691, 0.3338], ["H", "2i", 0.1637, 0.7301, 0.7833], ["H", "2i", 0.1761, 0.5636, 0.4952], ["H", "2i", 0.2779, 0.5215, 0.8692], ["H", "2i", 0.3048, 0.1364, 0.9389], ["H", "2i", 0.3489, 0.3906, 0.4273], ["H", "2i", 0.3519, 0.0561, 0.0466], ["H", "2i", 0.3663, 0.4218, 0.0295], ["H", "2i", 0.4501, 0.3143, 0.2097]], "relaxed_in": "r²SCAN+rVV10", "starting_structure": "a measured one from the Crystallography Open Database"}, "ground_state": {"method": "r²SCAN+rVV10", "program": "dft", "energy_above_hull_meV_per_atom": 155, "band_gap_eV": 2.87, "magnetic_order": "none"}, "notes_on_the_results": {"notes": ["With 2% less and more volume (steps of 0.02 in ln V), and the shape and atoms relaxed, the pressure changes by +0.61 and −0.47 GPa, which is a bulk modulus of 27.0 GPa. Each 1% of volume changes a by 0.12%, b by 0.51% and c by 0.17%, and the angles too.", "The r²SCAN+rVV10 gap changes by −77 meV when squeezed and by +70 meV when stretched, so dE/d ln V is 3.69 eV and dE/dP is −136.6 meV per GPa.", "The least direct gap changes by −78 meV when squeezed and by +71 meV when stretched, so its dE/d ln V is 3.72 eV and its dE/dP is −137.9 meV per GPa."]}, "run_times": {"this_property": ["r²SCAN+rVV10 relaxation in a fixed cell, 11 runs (71 atoms, 60 k-points): from 52 s (2 steps) to 5.6 min (9 steps) on 16 vCPUs, summing to 33 min.", "r²SCAN+rVV10 single point with band energies, 3 runs (71 atoms, 18 k-points, bands at 66 k-points): 38 to 65 s each on 16 vCPUs (Intel Xeon), summing to 2.5 min.", "Together these used 9.3 vCPU-hours."]}}